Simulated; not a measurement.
{"formula": "Ti3Ni12Si", "space_group": "P4/mmm", "property": "orbital make-up of the electronic states", "method": {"name": "r²SCAN, with Löwdin's projections of the states", "program": "our DFT code", "known_error": "In our tests on 61 crystals, our DFT code and VASP agreed within 0.05 eV on a centre and 1 point on a share nine times in ten, but another choice of orbitals often changes a share by 10 to 60% of itself, and typically moves a centre by 0.1 eV, or by 0.3 for an early metal's d and 0.7 for a metal's p."}, "notes": ["Our DFT code projects the states on free atoms' orbitals, made orthogonal by Löwdin's method, and our own script averages over energy, so counts and shares are approximate.", "A shell's centre is the mean energy of the middle 80% of its filled states, over all its element's atoms, and its marks are the means around their 10% and 90% points. Its count includes its share of the bonds, so a formally empty shell has one too.", "Energies are from the Fermi level, and states are counted down to −12 eV, or −17 for Ti 3d and Si 3p. A shell may have gaps between its marks, so its centre is a mean and needn't be a level. Weight in a distant band can pull a mark far out, and the centre too.", "Densities of states are of both spins, and are converged to about 5%, except beside narrow peaks and in dips. Those at the Fermi level are averaged over about 0.1 eV, so beside a steep edge they take in its tail.", "The rest of the states lies in shells that aren't named, such as most elements' outer s, or in no orbital, as between the atoms. Most metals' empty p shells aren't projected on, so their neighbours' counts and shares take in part of that weight."], "structure": {"cell": {"a": 3.552, "c": 14.117}, "sites": [["Ti", "1a", 0, 0, 0], ["Ti", "2g", 0, 0, 0.2546], ["Ni", "1c", 0.5, 0.5, 0], ["Ni", "1d", 0.5, 0.5, 0.5], ["Ni", "2h", 0.5, 0.5, 0.2545], ["Ni", "4i", 0, 0.5, 0.127], ["Ni", "4i", 0, 0.5, 0.3813], ["Si", "1b", 0, 0, 0.5]], "relaxed_in": "r²SCAN", "starting_structure": "a calculated one from the Alexandria database"}, "values": {"filled_shells": {"Ti 3d": {"electrons_per_atom": 3.0, "centre_eV": -3.07, "lower_mark_eV": -4.9, "upper_mark_eV": -1.2}, "Ni 3d": {"electrons_per_atom": 8.9, "centre_eV": -2.38, "lower_mark_eV": -4.1, "upper_mark_eV": -0.9}, "Si 3p": {"electrons_per_atom": 3.1, "centre_eV": -5.24, "lower_mark_eV": -7.5, "upper_mark_eV": -2.1}}, "states_at_the_fermi_level_per_eV_per_atom": 0.11, "mean_states_per_eV_per_atom_in_ranges_from_the_fermi_level": {"−1.5 to 0 eV": 1.18, "−0.3 to 0 eV": 0.17, "0 to 0.3 eV": 0.19, "0 to 1.5 eV": 0.93}, "shares_at_the_fermi_level_percent": {"Ni 3d": 57, "Ti 3d": 13, "Si 3p": 11, "the rest": 18}, "states_at_the_fermi_level_per_eV_per_atom_of_its_element": {"Ti 3d": 0.079, "Ni 3d": 0.085, "Si 3p": 0.2}}, "ground_state": {"method": "r²SCAN", "program": "our DFT code", "energy_above_hull_meV_per_atom": 6, "magnetic_order": "none"}, "notes_on_the_results": {"notes": ["Within 1.5 eV of the Fermi level the density of states, per eV and atom and averaged over about 0.1 eV, is highest (2.64) at the lower end of that range. Within 1.5 eV of the Fermi level it is lowest (0.11) at −0.05 eV."]}, "run_times": {"this_property": ["Our DFT code, r²SCAN single point with density of states (16 atoms, 300 k-points, 1,805-point k-mesh for the density of states): 42 s on 16 vCPUs (AMD EPYC)."]}}